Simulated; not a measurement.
{"property": "binding of a point defect to a dislocation", "host": "ZnS", "host_structure": "zinc-blende", "dislocation": "perfect screw dislocation", "burgers_vector": "1/2⟨110⟩, 3.81 Å long", "line": "⟨110⟩", "form": "shuffle set, in the middle of a six-membered ring (rings as seen along the line)", "defect": "As in place of S", "series": ["Substitutes for S, and its vacancy, at the perfect screw dislocation (shuffle set) in ZnS, by defect", "As in place of S at the dislocations of ZnS, by dislocation"], "definition": "The defect's energy in the perfect crystal less that at its best place found at the core, each over the same cell without it, so that a positive value means attraction. The defect is defined by the atoms added and removed, and may take any shape. The main value has the Fermi level at the middle of each method's own gap, and on each side the charge that HSE06 makes stable there, among those found. The cores' own bands keep their filling.", "cell": "A periodic cell of 576 atoms, 15.2 Å long along the line, has two straight dislocations of opposite sign. Each lies 19 Å from the nearest other, and the cell was strained to cancel its mean stress, except along the line. They were begun undissociated, and the cell is too small for widely split partials. One dislocation takes the defect.", "method": "Plane-wave PAW DFT in our DFT code, at 0 K, with no vibrations or spin–orbit coupling. Every run has a cutoff of 330 eV (the middle of its fade, and below the program's default for many elements) and Gaussian smearing of 0.01 eV. r²SCAN relaxed the structures, at its own lattice. The values in HSE06 and a dielectric-dependent r²SCAN hybrid (18.4% exact exchange, which is 1/ε∞ in r²SCAN) are single points on those. Each supercell's energy follows our DFT code's search for lower electronic states, magnetic ones included. The reference is a perfect supercell of 576 atoms with the same length along the line. Forces are under 0.02 eV/Å, at the k-point (¼, ¼, ¼). Charged cells have Kumagai and Oba's correction, with r²SCAN's static permittivity (a mean of 8.5), and the two cells are aligned by the potential at the atoms farthest from the cores. A charge counts only where our own test finds its carriers bound to the defect, and not spread through the cell or along a core. A carrier that only a hybrid's own relaxation would trap is missed.", "search": "At the core the learned potential PET-MAD made 56 relaxations, from unlike sites and from random leaps. At each charge of the main search another learned potential relaxed 36 starts. DFT relaxed 34 structures: the lowest of those and some sites picked for their strain or bonding, and at other charges its own lowest and some with a bond opened. The perfect crystal was searched likewise, with 10 in DFT. At the charge +1 in the perfect crystal, r²SCAN's lowest state is a triplet, but the energy in HSE06 is that of another structure (3 Zn + 1 S at 2.39–2.42 Å), which in r²SCAN has no net spin and lies 0.20 eV higher.", "known_errors": "This kind of calculation missed its small check against measurements. In Si, r²SCAN binds neutral O 44% and neutral B 90% more strongly than measured, and neutral Au 53% more weakly, though measurements average over sites. A weaker check of sites, mostly against images of nitride alloys, passed with 9 of 10: in eight cases in GaN, AlN and diamond (four from one experiment) r²SCAN puts the solute on the observed side of the core, as its size alone would, and in GaN it picks the dislocation that gathers more Al, but not the one that gathers more Mg. Binding energies in other hosts, and the charge levels, are unchecked. In 15 repeats, a cell with 1.8 times the atoms changed r²SCAN's binding by 0.025 eV (3%) on average, and by up to 0.08 eV (20%) for a charged dopant in GaAs. In 5, a longer line changed it by 0.016 eV (1%) on average. In 29 random cases, two searches from different seeds, one twice as wide and neither with exchanges of atoms, gave main values within 0.05 eV in 25. For a vacancy and an interstitial in SiC they differed by 0.6 and 0.7 eV (19 and 66%). In 6 cases the energy at some charge differed by over 0.1 eV, so the other charges and the levels are less sure. On 67 bindings in 14 semiconductors, r²SCAN in VASP differed by 0.024 eV (2%) on average, and at most by 0.18 eV (43%), for Cu in InP. That leaves out five in which VASP ended in another spin state, and those in which it gave no value. In 58 tests of r²SCAN, PBEsol and RPBE on small cells, these settings gave forces within 0.5% of those at 600 eV with the default cores.", "charge": {"at_the_core": -1, "in_the_perfect_crystal": -1}, "binding_energy_eV": {"r²SCAN": 0.24, "HSE06": 0.24, "dielectric-dependent r²SCAN hybrid": 0.24}, "agreement": "All find attraction. They span 0.00 eV, or 0% of their mean size.", "by_charge": {"+3": {"r²SCAN at the core": "2 S + 1 Zn at 2.30–2.40 Å, 0.0 μB, but not stable while the clean core is neutral, so the core itself may hold these carriers", "r²SCAN in the perfect crystal": "leaves holes in a band"}, "+2": {"r²SCAN at the core": "1 S + 2 Zn at 2.26–2.55 Å, 1.0 μB, but not stable while the clean core is neutral, so the core itself may hold these carriers", "r²SCAN in the perfect crystal": "not calculated"}, "+1": {"r²SCAN at the core": "3 Zn + 1 S at 2.34–2.46 Å, 0.0 μB", "r²SCAN in the perfect crystal": "4 Zn at 2.40–2.54 Å, 2.0 μB", "binding_eV": {"r²SCAN": 1.79, "HSE06": 1.84}}, "0": {"r²SCAN at the core": "4 Zn at 2.41–2.50 Å, 1.0 μB", "r²SCAN in the perfect crystal": "4 Zn at 2.37–2.46 Å, 1.0 μB", "binding_eV": {"r²SCAN": 0.57}}, "−1": {"r²SCAN at the core": "4 Zn at 2.29–2.45 Å, 0.0 μB", "r²SCAN in the perfect crystal": "4 Zn at 2.33 Å, 0.0 μB", "binding_eV": {"r²SCAN": 0.24, "HSE06": 0.24}}}, "charge_levels": {"about": "Transitions between the charges that count, in eV above the perfect crystal's valence edge, so with no shallow, hydrogen-like ones. HSE06 has only the charges that r²SCAN makes stable, or nearly so, in or near its gap, at the core or in the crystal. The core's are given only within the window in which the clean core stays neutral, as judged by the clean array's bands and by opening a bond to trap two carriers. Here it's narrowed by a deeper trap, which separate runs found by relaxing a guest's charged form without the guest.", "r²SCAN": {"crystal's_gap": 2.71, "in_the_perfect_crystal": {"+1/0": 0.08, "0/−1": 0.66}, "window": [0.12, 2.52], "at_the_core": {"+1/−1": 1.14}, "binding_eV_with_the_Fermi_level_at_the_window's_ends": [1.75, 0.24]}, "HSE06": {"crystal's_gap": 3.38, "in_the_perfect_crystal": {"+1/0": 0.52, "0/−1": 1.05}, "window": [0.43, 3.19], "at_the_core": {"+1/−1": 1.59}, "binding_eV_with_the_Fermi_level_at_the_window's_ends": [1.86, 0.24]}}, "by_place": {"about": "r²SCAN's binding at each unlike place that it relaxed, with the charge −1 there and in the perfect crystal.", "columns": ["x from the core's middle (Å)", "y", "the clean site's volume (% over the crystal's)", "nearest atoms", "binding (eV)"], "rows": [[-0.7, -1.6, 0.5, "4 Zn at 2.29–2.45 Å", 0.24], [1.3, 1.3, 0.3, "4 Zn at 2.29–2.45 Å", 0.23], [0.1, 4.5, 0.6, "4 Zn at 2.32–2.37 Å", 0.17], [-2.1, 1.5, 1.0, "4 Zn at 2.36–2.38 Å", 0.11], [2.5, -1.7, -2.6, "4 Zn at 2.34–2.36 Å", 0.11], [0.4, -4.7, 0.7, "4 Zn at 2.32–2.37 Å", 0.06], [-10.9, 7.6, 0.0, "4 Zn at 2.33–2.34 Å", 0.0, "between the dislocations"]]}, "structures_in_r²SCAN": {"about": "Of the main states. Atoms are given in Å from the guest, with z along the line, and at the core y normal to {111}. The crystal's nearest neighbours are 2.33 Å apart. A Löwdin charge depends on its basis, and suits only a comparison of the two places.", "clean_core": {"period_ang": 3.81, "in_7.62_ang_of_line": {"rings_of_3_4_5_or_7_atoms": {}, "atoms_without_their_four_usual_neighbours": {}}, "shortest_and_longest_bonds_ang": {"Zn–S": [2.28, 2.53]}, "least_and_greatest_bond_angle_deg": [91, 132]}, "at_the_core": {"ang_from_the_core's_middle": 1.7, "clean_site's_Voronoi_volume_percent_over_the_crystal's": 0.5, "clean_site's_neighbours": {"Zn": 4}, "electron's_potential_energy_at_the_clean_site_over_the_far_atoms'_eV": 0.08, "nearest_atoms": "4 Zn at 2.29–2.45 Å", "ang_off_its_site": 0.08, "host_atoms_that_moved_over_0.3_bonds": 0, "Lowdin_charge_e": -1.46, "moment_added_to_the_cell_muB": 0.0, "charge_correction_eV": 0.09, "atoms": ["As 0.00 0.00 0.00", "Zn -1.54 0.91 1.43", "Zn -0.06 -2.35 0.30", "Zn 2.02 0.68 1.10", "Zn -1.21 0.77 -1.99", "S 3.28 -0.16 -0.88", "Zn 2.02 0.64 -2.71", "S -1.44 3.21 0.98", "S 1.06 -3.22 -1.57", "S -0.06 -0.02 -3.82", "Zn 0.79 3.73 0.26", "S -2.28 -3.18 0.10", "S 1.95 2.90 -1.78", "S -3.58 -0.04 1.71", "S 0.05 -0.07 3.97", "S -3.44 -0.03 -2.12", "S 1.06 -3.21 2.27", "S 1.96 2.95 2.06"]}, "in_the_perfect_crystal": {"nearest_atoms": "4 Zn at 2.33 Å", "ang_off_its_site": 0.0, "host_atoms_that_moved_over_0.3_bonds": 0, "Lowdin_charge_e": -1.52, "moment_added_to_the_cell_muB": 0.0, "charge_correction_eV": 0.09, "atoms": ["As 0.00 0.00 0.00", "Zn -1.10 0.78 1.90", "Zn -1.10 0.78 -1.90", "Zn 2.20 0.78 0.00", "Zn 0.00 -2.33 0.00", "S -0.01 0.00 3.85", "S -0.01 0.00 -3.85", "S -2.22 -3.16 0.00", "S 2.24 3.15 0.00", "S -3.34 0.01 1.93", "S -3.34 0.01 -1.93", "S 3.35 0.00 1.92", "S 3.35 0.00 -1.92", "S -1.12 3.15 1.93", "S -1.12 3.15 -1.93", "S 1.11 -3.16 1.92", "S 1.11 -3.16 -1.92"]}}, "run_times": ["r²SCAN relaxation of the host alone in the dipole's cell, with a search for lower electronic states, in our DFT code (576 atoms): 40 s on one H100.", "a search of a defect's sites and shapes, with the learned potential PET-MAD, 2 runs (576 atoms): 222 to 435 s each on 16 vCPUs (AMD EPYC 9755).", "r²SCAN relaxation of the defect in the dipole's cell, with a search for lower electronic states, in our DFT code, 34 runs (576 atoms): 43 to 251 s each on one H100.", "relaxations with a learned potential, and not DFT, 9 runs (576 atoms): 2 to 20 s each on one shared H100.", "r²SCAN relaxation of the host after the guest has left, in the dipole's cell, with a search for lower electronic states, in our DFT code, 5 runs (576 atoms): 43 to 64 s each on one H100.", "HSE06 single point of the defect in the dipole's cell, with a search for lower electronic states, in our DFT code, 4 runs (576 atoms): 102 to 110 s each on one H100.", "HSE06 single point of the host alone in the dipole's cell, with a search for lower electronic states, in our DFT code (576 atoms): 89 s on one H100.", "r²SCAN relaxation of carriers that the clean core traps, in the dipole's cell, with a search for lower electronic states, in our DFT code, 2 runs (576 atoms): 45 to 57 s each on one H100.", "dielectric-dependent r²SCAN hybrid single point of the defect in the dipole's cell, with a search for lower electronic states, in our DFT code (576 atoms): 147 s on one H100.", "dielectric-dependent r²SCAN hybrid single point of the host alone in the dipole's cell, with a search for lower electronic states, in our DFT code (576 atoms): 123 s on one H100.", "r²SCAN relaxation of the host alone in the perfect supercell, with a search for lower electronic states, in our DFT code (576 atoms): 36 s on one H100.", "r²SCAN relaxation of the defect in the perfect supercell, with a search for lower electronic states, in our DFT code, 10 runs (576 atoms): 44 to 902 s each on one H100.", "HSE06 single point of the defect in the perfect supercell, with a search for lower electronic states, in our DFT code, 4 runs (576 atoms): 101 to 129 s each on one H100.", "HSE06 single point of the host alone in the perfect supercell, with a search for lower electronic states, in our DFT code (576 atoms): 92 s on one H100.", "dielectric-dependent r²SCAN hybrid single point of the defect in the perfect supercell, with a search for lower electronic states, in our DFT code (576 atoms): 144 s on one H100.", "dielectric-dependent r²SCAN hybrid single point of the host alone in the perfect supercell, with a search for lower electronic states, in our DFT code (576 atoms): 130 s on one H100."]}